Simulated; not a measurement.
{"defect": "interstitial O", "place": "7.6 Å into the Ge from interface 1, Ge(001) under GeO₂", "stack": "GeO₂ on Ge(001)", "series": ["interstitial O in a stack of GeO₂ on Ge(001), by its depth at interface 1, Ge(001) under GeO₂"], "model": "The clean cell has 193 atoms and is 11.4 × 11.4 Å in the plane. It repeats 18 Å of Ge and 11 Å of amorphous GeO₂, with no vacuum. In the plane the Ge has r²SCAN's lattice constant (a = 5.677 Å). The film is one small, fully bonded network of about 3.6 g/cm³, which stands in for the glass. The channel's atoms with one, two and three bonds to O number 4, 4 and 0 at interface 1, and 1, 4 and 3 at interface 2. The cell is one of 48 networks that were annealed by switching bonds under a model of springs, with six H atoms on chosen sorts of site. The learned potential PET-MAD relaxed the lowest, and r²SCAN chose among eight for a low energy, a clean gap, a small field in the channel and a usual density. The cell was aged until 47 anneals and pushes with PET-MAD proposed nothing that r²SCAN put 0.01 eV lower. r²SCAN then relaxed its atoms and its period. A real interface has many local structures, and this is only one.", "method": "Plane-wave PAW DFT in our DFT code, with waves that fade out about a cutoff of 510 eV and end at 561, the one k-point (¼, ¼, ¼) and 0.01 eV of Gaussian smearing. The meta-GGA r²SCAN and the screened hybrid HSE06 each relaxed all the atoms, at a fixed lattice. The learned potential PET-MAD, which knows no charge, relaxed 68 starts near this site and proposed 32 forms. Rough neutral single points, and then the relaxed states' orbitals, suggested which charges could be stable with the Fermi level between about -0.3 and 1.1 eV on HSE06's scale below. No charge past ±4 was tried, nor past ±2 in a cell that differs from the clean one only by an O atom or an added H. r²SCAN relaxed the likeliest forms, and some that were built by rule, with the charge +1, 0, −1 or −2. In each charge that it held, it also relaxed any new form among the lowest two that another learned potential found from those forms and 32 or more distortions. That search had two rounds, whose starts and forms are counted together, repeats included. The second had more and other distortions, and handed up to twice as many forms to r²SCAN. HSE06 relaxed the lowest of them and further starts, with the charge +1, 0, −1 or −2. Each charge's lowest state was then solved again, in every functional, with a free spin and a search for lower electronic states. A charge counts only if it stays at the defect. Its periodic images are removed by this study's own solution of Komsa and Pasquarello's model, with a Gaussian charge and a fitted dipole between layers of calculated permittivity, lined up at the far atoms. As a check, HSE06 relaxed each state again in a cell of twice the area, without that search. A layer's band edges are calculated apart, in the same functional on a k-mesh, and lined up by the potential at its inner atoms. They are the bulk material's, and lack a thin layer's confinement, though a monolayer's are those of the lone sheet. A crystal's have r²SCAN's shift from spin–orbit coupling, which nothing else has, and a glass's lie in the tails of its bands. No energy has vibrations or temperature.", "known_errors": "Against 10 measured levels of dangling bonds at Si and SiC under SiO₂, HSE06 was 0.58 eV off on average (28% of the gap). That failed our check, as it did no better between like cases than predicting no change. On Si its +1/0 levels were on average 0.31 eV too low (28%), and its 0/−1 levels 0.13 eV too high (12%). On SiC those of a C adatom over a second-layer C, which may not be the measured centre, were 2.01 eV too high (62%). Against 46 measured levels of main-group defects in bulk crystals, placed in the middle of such stacks' channels, HSE06 gave a value for 43, and was 0.13 eV off on average (7% of the gap). That missed our marks, but beat predicting no change between like cases. Against 24 measured levels of transition metals placed likewise, HSE06 was 0.18 eV off on average (13% of the gap). That passed our check. Against 9 measured levels in insulators, which are less surely assigned, HSE06 gave a value for 7, and was 0.54 eV off on average (8% of the insulator's calculated gap), mostly too low. That missed our marks, but beat predicting no change between like cases. Against 36 measured valence offsets at insulators, HSE06 was 0.73 eV off on average (36% of their size), mostly too low. That missed our marks, but beat predicting no change between like cases. HSE06's isotropic hyperfine couplings were a median of 22% from 9 measured ones. That missed our marks, but beat predicting no change between like cases. This stack's HSE06 barrier for holes from Ge into amorphous GeO₂, as a mean over its interfaces, is 0.64 eV (16%) under the median of 3 laboratories' measurements, which span 0.9 eV. A 4×4 k-mesh moved r²SCAN's formation energies of seven defects by up to 0.03 eV (about 1%) in a stack on Si that is 12 Å wide, and a Si vacancy's by 0.18 eV (about 5%) in one of 11 Å. The search for forms had one round unless the method says two, and it can miss a lower one, above all in a glass. After one round, a harder search put some charge over 0.1 eV lower in r²SCAN in 18 of 70 random defects, by 0.55 eV on average (19% of those formation energies) and up to 1.3. After two, a third round did so in 8 of 50 others, by 0.47 eV on average (23% of those formation energies) and up to 1.0. A state with fewer than two unpaired electrons had our DFT code's light search for lower electronic states, and its standard one lowered none of 180 such states. In 139 defects, VASP's r²SCAN levels on the same structures differed by 0.02 eV on average (0.8% of the first layer's HSE06 gap).", "notes": ["A cell of twice the area moves HSE06's energy of charge 0 by +0.20 eV, so the values aren't converged to better than that.", "None of the other charges that were tried gave HSE06 a deep level in that range. This cell can't show a shallow level."], "conventions": "Edges, levels and orbitals count from each functional's own valence edge of Ge, where that layer comes nearest to the defect. A formation energy has the Fermi level there, and exchanges atoms with O₂ molecules. Atoms keep their numbers in the clean stack. The near atoms' places count from the defect's centre, with z across the layers. Each is at its periodic image nearest that, so a bond may cross the cell's edge. An IAO charge is an atom's charge in our DFT code's intrinsic atomic orbitals.", "band_edges_eV": {"HSE06": {"Ge": {"valence": 0.0, "conduction": 0.67}, "amorphous GeO₂": {"valence": -3.52, "conduction": 1.66}}, "HISS": {"Ge": {"valence": 0.0, "conduction": 0.93}, "amorphous GeO₂": {"valence": -4.02, "conduction": 2.26}}, "TASK": {"Ge": {"valence": 0.0, "conduction": 0.73}, "amorphous GeO₂": {"valence": -3.1, "conduction": 2.13}}, "r²SCAN": {"Ge": {"valence": 0.0, "conduction": 0.26}, "amorphous GeO₂": {"valence": -2.85, "conduction": 1.09}}, "G₀W₀ from HSE06, in the bulk crystal, on HSE06's scale, with no like correction to the defect's levels": {"known_error": "G₀W₀'s edges aren't shown to be better than the hybrids'.", "Ge": {"valence": -0.51, "conduction": 0.27}}}, "lowest held charges as the Fermi level rises through the gap of Ge": {"HSE06": ["0"], "HISS": ["0"], "TASK": ["0"], "r²SCAN": ["0"]}, "charge_states": [{"charge": "0", "in_HSE06": {"net_spin_moment_mu_B": 0, "atoms": [{"atom": "O194", "bonds_angstrom": {"Ge58": 1.763, "Ge50": 1.766}, "bond_angles_degrees": [141.4], "iao_charge": -0.83}, {"atom": "Ge50", "bonds_angstrom": {"O194": 1.766, "Ge61": 2.42, "Ge45": 2.427, "Ge42": 2.429}, "bond_angles_degrees": [88.7, 101.9, 114.7, 114.8, 115.4, 117.5], "iao_charge": 0.45, "iao_charge_in_the_clean_stack": 0.0}, {"atom": "Ge58", "bonds_angstrom": {"O194": 1.763, "Ge49": 2.432, "Ge66": 2.44, "Ge65": 2.445}, "bond_angles_degrees": [85.3, 104.5, 114.8, 114.9, 116.3, 116.8], "iao_charge": 0.46, "iao_charge_in_the_clean_stack": 0.0}], "new_bonds_angstrom": {"Ge50–O194": 1.77, "Ge58–O194": 1.76}, "broken_bonds_angstrom": {"Ge50–Ge58": 3.33}, "largest_move_of_a_host_atom_angstrom": {"within 5 Å": 0.45, "beyond": 0.18}, "included_correction_for_periodic_images_eV": 0.0, "near_atoms_angstrom": {"O194": [0.0, 0.0, 0.0], "Ge58": [-0.89, 0.56, 1.41], "Ge50": [0.98, -1.36, -0.56], "Ge49": [-2.22, 1.83, -0.18], "Ge45": [2.36, 0.21, -1.79], "Ge42": [-0.65, -2.65, -1.82], "Ge66": [0.75, 1.81, 2.72], "Ge34": [0.77, 1.61, -3.03], "Ge44": [-0.63, 3.08, -1.61], "Ge61": [2.13, -2.57, 1.18], "Ge65": [-2.07, -1.19, 2.64], "Ge41": [-3.44, 0.28, -1.66], "Ge33": [-2.05, -1.12, -3.14], "Ge63": [2.18, 3.09, 1.17], "Ge53": [3.61, 1.71, -0.29], "Ge69": [3.53, -1.01, 2.45], "Ge57": [-3.45, -2.56, 1.14]}}, "change of HSE06's formation energy in a cell of twice the area, eV": 0.2, "higher_forms_without_the_electronic_search": {"r²SCAN": [{"eV_higher": 0.08, "net_spin_moment_mu_B": 0, "new_bonds_angstrom": {"Ge53–O194": 1.77, "Ge63–O194": 1.77}, "broken_bonds_angstrom": {"Ge53–Ge63": 3.34}}, {"net_spin_moment_mu_B": 0, "new_bonds_angstrom": {"Ge58–O194": 1.77, "Ge66–O194": 1.77}, "broken_bonds_angstrom": {"Ge58–Ge66": 3.33}}, {"net_spin_moment_mu_B": 0, "new_bonds_angstrom": {"Ge45–O194": 1.78, "Ge53–O194": 1.77}, "broken_bonds_angstrom": {"Ge45–Ge53": 3.32}}, {"eV_higher": 1.97, "net_spin_moment_mu_B": 0, "new_bonds_angstrom": {"Ge66–O194": 1.88, "Ge69–O194": 1.85}, "broken_bonds_angstrom": {"Ge66–Ge76": 2.84}}]}}], "to_add_to_HSE06's_formation_energies_eV": {"with O from amorphous GeO₂ that is in equilibrium with the element Ge": 2.42}, "HSE06's levels beyond that range, without the electronic search, eV": {"0/−1": 2.44, "0/−2": 1.44}, "charges_tried_and_not_held": {"HSE06": {"+1": "a hole lay in the stack's own filled states, wholly or in part"}, "r²SCAN": {"+1": "a hole lay in the stack's own filled states, wholly or in part"}}, "agreement_of_the_functionals": {"formation_energies_of_one_sign": "1 of 1"}, "run_times": ["r²SCAN relaxation in our DFT code, 15 runs (193 to 194 atoms): 119 to 731 s each on 16 vCPUs (AMD EPYC, Intel Xeon, Intel Xeon 6975P-C).", "search of the defect's forms with the learned potential PET-MAD, 2 runs (194 atoms): 283 to 304 s each on 16 vCPUs (Intel Xeon).", "r²SCAN single point with a search for lower states in our DFT code (193 atoms): 159 s on 16 vCPUs (AMD EPYC).", "r²SCAN rough single points on the proposed forms in our DFT code, 5 runs (194 atoms): 121 to 239 s each on 16 vCPUs (AMD EPYC, AMD EPYC 9755, Intel Xeon).", "relaxations with a learned potential, and not DFT, 6 runs (194 atoms): 3 to 12 s each on one shared H100.", "r²SCAN relaxation in our DFT code, 12 runs (193 to 194 atoms): 12 to 26 s each on one H100.", "r²SCAN single point with a search for lower states in our DFT code, 4 runs (194 atoms): 12 to 20 s each on one H100.", "HSE06 relaxation in our DFT code (193 atoms): 317 s on 32 vCPUs (AMD EPYC).", "HSE06 single point with a search for lower states in our DFT code (193 atoms): 48 s on one H200.", "HSE06 relaxation in our DFT code, 5 runs (194 to 387 atoms): 16 to 56 s each on one H100.", "HSE06 single point with a search for lower states in our DFT code (194 atoms): 52 s on one H100.", "HISS single point with a search for lower states in our DFT code (194 atoms): 68 s on one H100.", "HISS single point with a search for lower states in our DFT code (193 atoms): 60 s on one H200.", "TASK single point with a search for lower states in our DFT code (194 atoms): 19 s on one H100.", "TASK single point with a search for lower states in our DFT code (193 atoms): 150 s on 16 vCPUs (AMD EPYC).", "HSE06 relaxation in our DFT code (386 atoms): 55 s on one H200."]}